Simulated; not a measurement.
{"material": "amorphous Al₀.₅Mg₀.₅O₀.₉₁N₀.₂₃ on monolayer WS₂", "family": "amorphous insulators on monolayer channels", "design": {"channel": "WS2", "host": "Mg", "guest": "Al", "share": 0.5, "nitrogen": 0.2}, "what": "one periodic stack of amorphous Al₀.₅Mg₀.₅O₀.₉₁N₀.₂₃ and monolayer WS₂, with two interfaces", "formula": "Al34Mg34W12H8N16O65S24", "method": "A stack is periodic, with one perfect trigonal prismatic sheet of 12 formula units between the two faces of a film of the insulator. The film was melted and quenched alone by the learned potential PET-MAD, with every mass set to 25 u, and four hydrogens on each face, which extra anions balance (two H₂O in an oxide). Restraints kept it within 21 Å, the anions apart, and each hydrogen on an anion near its face. That potential, with D3's dispersion, laid the sheet on the film and set the stack's height. Then r²SCAN+rVV10 relaxed its atoms for up to about eight steps at Γ, and r²SCAN at one other k-point lined up the sheet and the film's middle by the potentials at their atoms. The insulator's edges are medians over 6 cells of the glass alone, which PET-MAD quenched and r²SCAN relaxed. They are from PBE0 with 1/ε∞ of exact exchange, in one snapshot of PET-MAD's zero-point and 300 K vibrations. The sheet is cut from the 2H crystal, as r²SCAN+rVV10 relaxes that. Its edges are the free sheet's in HSE06, each moved as spin–orbit coupling moves r²SCAN's. The code is our DFT code, but for the crystal, the spin–orbit shifts and the glass's ε∞, which are VASP's.", "check_against_measurements": {"summary": "This method failed its check, against 20 barriers for holes by photoemission on MoS₂ and WS₂ of one or more layers. A change of insulator was 1.31 eV off (root mean square), where 0.5 was allowed and predicting no change gives 1.28. The values were 1.0 eV off, and the worst, one each of TiO₂ and ZnO, 2.5 eV. Three changes of channel on silica were 0.95 eV off, against 0.57. Six conduction edges by internal photoemission were from 0.4 eV too low to 1.4 eV too high. These figures are from before hydrogen was tethered to the anions in the melt. The channel's gap, which the barrier for electrons subtracts, is unchecked, as are the density, the permittivity and the bonds.", "properties": {}}, "caveats": ["The barriers rest on the dipoles of the film's faces, which the potential and the assumed amount of hydrogen set, and the standard errors leave that out. The potential feels no long-range field, and nothing keeps a film unpolarised. So a stack's barriers are for the film's middle, between faces whose own can differ by 2 eV. An insulator that is grown on a sheet may meet it quite differently, and its screening of the sheet's gap isn't included.", "A stack has a gap if r²SCAN gives it over 0.3 eV at its one k-point. The others are averaged in, and the mean is unsound if they are the majority.", "By our own rule, a cell is partly crystallised if its cations' strongest Bragg peak is over half a perfect crystal's. Glassy ones have 0.15 to 0.4 of it, and some lie between.", "The hybrid's gaps of these glasses can miss those of real films by about 2 eV either way. Silica's is 9.9 eV against a measured 8.9 (Afanas'ev and Stesmans, 2000).", "The quick quench leaves defects in some films, such as molecules of water, or silicon with under four anions."], "against_photoemission": "This very pair wasn't compared. In the check's Al₂O₃ on monolayer WS₂, the barrier for holes is 0.32 eV above one group's measured value. Nitrogen moves the valence edge, and this design may miss by another amount.", "this_stack": {"electron_barrier_ev": 2.197, "hole_barrier_ev": 0.732, "r2scan_gap_at_one_k_point_ev": 1.038}, "mean_of_all_stacks": {"electron_barrier_ev": 2.259, "hole_barrier_ev": 0.674, "percent_with_a_gap": 93.75}, "partly_crystallised": false, "strongest_bragg_peak_of_the_cations": 0.156, "closest_pair_across_without_hydrogen": {"atoms": "S–O", "angstrom": 2.87}, "hydrogens_on_no_anion": 0, "oxygens_with_two_or_more_hydrogens": 0, "quench_ps": 14.7, "structure_from_learned_potential": {"lattice_angstrom": [[10.97, 0.0, 0.0], [-5.485, 9.5, 0.0], [0.0, 0.0, 25.164]], "sites_fractional": [["W", 0.1731, 0.6545, 0.0549], ["S", 0.8386, 0.3183, 0.9951], ["S", 0.8401, 0.3221, 0.1179], ["W", 0.3407, 0.9872, 0.0556], ["S", 0.007, 0.6549, 0.9928], ["S", 0.0069, 0.6554, 0.1169], ["W", 0.1739, 0.1552, 0.0555], ["S", 0.8412, 0.8227, 0.9913], ["S", 0.84, 0.8188, 0.1153], ["W", 0.3392, 0.4867, 0.0547], ["S", 0.0073, 0.1551, 0.9933], ["S", 0.0066, 0.1533, 0.1176], ["W", 0.5068, 0.8214, 0.0543], ["S", 0.1715, 0.4864, 0.9935], ["S", 0.1742, 0.4888, 0.1173], ["W", 0.5063, 0.3207, 0.0553], ["S", 0.1761, 0.99, 0.9933], ["S", 0.1722, 0.9867, 0.1172], ["W", 0.6748, 0.6548, 0.053], ["S", 0.3406, 0.3208, 0.993], ["S", 0.3404, 0.3221, 0.1174], ["W", 0.8408, 0.9872, 0.0548], ["S", 0.5056, 0.6541, 0.9918], ["S", 0.5085, 0.6534, 0.1146], ["W", 0.6719, 0.1533, 0.0562], ["S", 0.3396, 0.8207, 0.9928], ["S", 0.3401, 0.8195, 0.1168], ["W", 0.8406, 0.4883, 0.0551], ["S", 0.5067, 0.1542, 0.9934], ["S", 0.5048, 0.1541, 0.1183], ["W", 0.0065, 0.821, 0.0541], ["S", 0.6735, 0.4855, 0.9922], ["S", 0.6747, 0.4906, 0.1158], ["W", 0.007, 0.3204, 0.0561], ["S", 0.674, 0.9888, 0.993], ["S", 0.6739, 0.9871, 0.1169], ["N", 0.3917, 0.1435, 0.5889], ["Mg", 0.2999, 0.5336, 0.6885], ["O", 0.85, 0.4653, 0.801], ["N", 0.0819, 0.0049, 0.4705], ["Mg", 0.6284, 0.0611, 0.3299], ["O", 0.5857, 0.0119, 0.5599], ["O", 0.6363, 0.1384, 0.2542], ["O", 0.4896, 0.8308, 0.875], ["O", 0.3189, 0.764, 0.4155], ["Al", 0.4948, 0.7043, 0.2794], ["Al", 0.0173, 0.5471, 0.7619], ["O", 0.6824, 0.1247, 0.8441], ["Al", 0.8223, 0.5366, 0.504], ["O", 0.9972, 0.4671, 0.2775], ["Al", 0.4732, 0.6171, 0.567], ["Al", 0.1953, 0.1575, 0.3055], ["Al", 0.9827, 0.622, 0.2917], ["N", 0.7861, 0.9175, 0.8476], ["Mg", 0.1716, 0.8941, 0.2701], ["Mg", 0.4082, 0.112, 0.7652], ["O", 0.8299, 0.8201, 0.3954], ["O", 0.4688, 0.6279, 0.638], ["Mg", 0.689, 0.9941, 0.235], ["Al", 0.925, 0.9803, 0.4351], ["O", 0.3618, 0.9999, 0.8639], ["O", 0.5176, 0.6457, 0.4233], ["Mg", 0.5888, 0.7599, 0.8319], ["O", 0.9576, 0.1334, 0.395], ["N", 0.825, 0.978, 0.4958], ["Mg", 0.6487, 0.6116, 0.6433], ["N", 0.0894, 0.3244, 0.5415], ["O", 0.7521, 0.2701, 0.3649], ["O", 0.3157, 0.6059, 0.2968], ["Mg", 0.6205, 0.8952, 0.6145], ["Mg", 0.9041, 0.2817, 0.4094], ["Al", 0.819, 0.8375, 0.5372], ["Mg", 0.8211, 0.4287, 0.6466], ["O", 0.1257, 0.3598, 0.6683], ["O", 0.9886, 0.2125, 0.8592], ["Al", 0.6865, 0.0226, 0.5022], ["O", 0.0935, 0.1415, 0.7738], ["N", 0.4482, 0.446, 0.5434], ["O", 0.9683, 0.5014, 0.5034], ["O", 0.2217, 0.9691, 0.7554], ["Al", 0.1468, 0.6965, 0.6622], ["O", 0.9838, 0.7463, 0.247], ["O", 0.2743, 0.2417, 0.8638], ["O", 0.3053, 0.1065, 0.2765], ["Al", 0.2668, 0.0663, 0.6463], ["O", 0.6335, 0.6708, 0.2932], ["Mg", 0.8608, 0.8172, 0.2693], ["O", 0.4162, 0.1706, 0.6912], ["Al", 0.2747, 0.4206, 0.514], ["O", 0.5435, 0.7557, 0.7529], ["N", 0.9027, 0.7213, 0.5301], ["O", 0.0929, 0.4466, 0.3815], ["Al", 0.1425, 0.4584, 0.3086], ["Mg", 0.6409, 0.7606, 0.3685], ["Mg", 0.1738, 0.643, 0.534], ["Mg", 0.4116, 0.1599, 0.3523], ["Al", 0.5785, 0.346, 0.7054], ["Al", 0.9963, 0.8008, 0.5959], ["O", 0.8161, 0.9233, 0.2177], ["N", 0.7227, 0.4978, 0.4388], ["O", 0.5475, 0.9634, 0.6738], ["Al", 0.5089, 0.9888, 0.8471], ["O", 0.3629, 0.4565, 0.7456], ["O", 0.0156, 0.722, 0.428], ["Mg", 0.2573, 0.0725, 0.8955], ["Mg", 0.384, 0.0071, 0.534], ["Mg", 0.057, 0.2756, 0.7374], ["O", 0.1421, 0.5844, 0.6091], ["O", 0.8094, 0.0113, 0.6483], ["Mg", 0.088, 0.421, 0.8519], ["Mg", 0.7477, 0.1076, 0.6935], ["Al", 0.4309, 0.7215, 0.4554], ["O", 0.442, 0.0028, 0.3571], ["Al", 0.5375, 0.5902, 0.751], ["Al", 0.8259, 0.098, 0.8267], ["O", 0.8134, 0.1052, 0.2989], ["Mg", 0.2737, 0.1495, 0.4486], ["O", 0.617, 0.4128, 0.6346], ["O", 0.3493, 0.907, 0.2467], ["O", 0.9813, 0.4855, 0.8967], ["O", 0.5476, 0.3518, 0.3466], ["Mg", 0.6293, 0.2628, 0.4745], ["Al", 0.5152, 0.337, 0.5745], ["O", 0.6518, 0.7595, 0.567], ["O", 0.02, 0.0015, 0.3019], ["Al", 0.865, 0.6875, 0.713], ["Al", 0.072, 0.3948, 0.61], ["Al", 0.0673, 0.8352, 0.484], ["Al", 0.9646, 0.1219, 0.3229], ["Al", 0.9024, 0.8396, 0.833], ["Al", 0.4254, 0.9562, 0.4249], ["N", 0.4344, 0.1063, 0.4591], ["N", 0.3464, 0.6218, 0.5166], ["O", 0.2948, 0.3476, 0.4538], ["O", 0.2875, 0.5189, 0.8689], ["Al", 0.9248, 0.9504, 0.6482], ["Al", 0.0803, 0.9902, 0.7439], ["Al", 0.0996, 0.1438, 0.8431], ["O", 0.5673, 0.2983, 0.7779], ["O", 0.8411, 0.1635, 0.7606], ["N", 0.6688, 0.5496, 0.7236], ["Mg", 0.1223, 0.643, 0.3967], ["O", 0.2858, 0.7135, 0.7036], ["N", 0.9738, 0.5959, 0.6979], ["O", 0.8881, 0.3343, 0.5986], ["Mg", 0.1844, 0.3124, 0.3894], ["O", 0.5656, 0.3581, 0.2313], ["Al", 0.8534, 0.6688, 0.3973], ["Mg", 0.2404, 0.8595, 0.8079], ["O", 0.0849, 0.4389, 0.7752], ["Mg", 0.3476, 0.8089, 0.3237], ["O", 0.0641, 0.9729, 0.8638], ["O", 0.1026, 0.046, 0.6742], ["Mg", 0.537, 0.1208, 0.6374], ["O", 0.1641, 0.8562, 0.6308], ["O", 0.4497, 0.9444, 0.7791], ["N", 0.1329, 0.2858, 0.3059], ["O", 0.6788, 0.3835, 0.537], ["Mg", 0.3604, 0.4183, 0.8242], ["Al", 0.9433, 0.5886, 0.854], ["O", 0.9808, 0.9588, 0.5799], ["O", 0.6968, 0.2638, 0.6924], ["O", 0.0975, 0.6726, 0.8165], ["O", 0.5219, 0.7979, 0.2194], ["O", 0.1437, 0.7342, 0.3252], ["N", 0.8608, 0.7583, 0.647], ["Mg", 0.688, 0.5035, 0.8052], ["Al", 0.7129, 0.4089, 0.3732], ["O", 0.2493, 0.1724, 0.3724], ["Mg", 0.6257, 0.4899, 0.2904], ["N", 0.8261, 0.5691, 0.3337], ["O", 0.2058, 0.8309, 0.5177], ["Mg", 0.7313, 0.2653, 0.7805], ["O", 0.7888, 0.2146, 0.4818], ["N", 0.9205, 0.8292, 0.7614], ["O", 0.553, 0.9167, 0.4549], ["Mg", 0.4698, 0.141, 0.2342], ["Mg", 0.818, 0.2879, 0.2821], ["O", 0.5582, 0.5715, 0.8219], ["Mg", 0.0326, 0.1121, 0.5287], ["Al", 0.4566, 0.8411, 0.7254], ["O", 0.8435, 0.6679, 0.8607], ["Al", 0.9205, 0.3331, 0.5291], ["Mg", 0.5165, 0.4844, 0.4573], ["O", 0.5548, 0.8502, 0.3239], ["H", 0.9034, 0.9901, 0.2012], ["H", 0.3641, 0.8497, 0.2215], ["H", 0.5303, 0.7557, 0.187], ["H", 0.5937, 0.3978, 0.1964], ["H", 0.787, 0.9274, 0.8881], ["H", 0.3976, 0.7552, 0.8849], ["H", 0.9135, 0.4181, 0.9212], ["H", 0.3062, 0.506, 0.9052]]}, "structure_after_r2scan": {"lattice_angstrom": [[10.97, 0.0, 0.0], [-5.485, 9.5, 0.0], [0.0, 0.0, 25.164]], "sites_fractional": [["W", 0.1809, 0.6454, 0.0534], ["S", 0.8462, 0.3086, 0.9927], ["S", 0.8477, 0.3123, 0.1164], ["W", 0.3478, 0.9783, 0.0535], ["S", 0.0157, 0.6481, 0.9914], ["S", 0.0149, 0.6461, 0.116], ["W", 0.1819, 0.1458, 0.0536], ["S", 0.8499, 0.814, 0.9897], ["S", 0.8473, 0.8103, 0.1148], ["W", 0.347, 0.4773, 0.0527], ["S", 0.0154, 0.1455, 0.9912], ["S", 0.0146, 0.144, 0.1162], ["W", 0.5142, 0.8119, 0.0525], ["S", 0.1787, 0.4771, 0.9915], ["S", 0.182, 0.4789, 0.116], ["W", 0.5145, 0.3121, 0.0532], ["S", 0.1828, 0.98, 0.9911], ["S", 0.181, 0.9784, 0.1161], ["W", 0.683, 0.6461, 0.0513], ["S", 0.3481, 0.3113, 0.9907], ["S", 0.3483, 0.3127, 0.1158], ["W", 0.8483, 0.9783, 0.0532], ["S", 0.5138, 0.645, 0.9897], ["S", 0.516, 0.6436, 0.1133], ["W", 0.68, 0.1445, 0.0542], ["S", 0.3469, 0.8118, 0.9907], ["S", 0.3481, 0.8113, 0.1153], ["W", 0.8493, 0.4794, 0.0531], ["S", 0.5145, 0.1448, 0.9912], ["S", 0.513, 0.1452, 0.1164], ["W", 0.0148, 0.8127, 0.0532], ["S", 0.6821, 0.4772, 0.9899], ["S", 0.6831, 0.4814, 0.114], ["W", 0.0144, 0.3108, 0.0542], ["S", 0.6815, 0.9797, 0.9908], ["S", 0.6809, 0.9779, 0.1154], ["N", 0.3872, 0.1469, 0.5865], ["Mg", 0.2971, 0.5346, 0.6869], ["O", 0.8455, 0.4671, 0.8007], ["N", 0.0798, 0.0076, 0.4722], ["Mg", 0.6316, 0.0696, 0.3332], ["O", 0.5881, 0.0185, 0.5631], ["O", 0.6386, 0.1403, 0.2555], ["O", 0.4914, 0.8216, 0.8754], ["O", 0.3196, 0.767, 0.4146], ["Al", 0.4919, 0.7019, 0.2784], ["Al", 0.0136, 0.5469, 0.7616], ["O", 0.6737, 0.1247, 0.8445], ["Al", 0.8203, 0.5405, 0.504], ["O", 0.9975, 0.4703, 0.2772], ["Al", 0.4727, 0.622, 0.5672], ["Al", 0.1962, 0.1617, 0.306], ["Al", 0.9828, 0.6251, 0.2913], ["N", 0.7822, 0.9212, 0.8449], ["Mg", 0.1718, 0.897, 0.2706], ["Mg", 0.4179, 0.1071, 0.761], ["O", 0.8289, 0.8249, 0.3961], ["O", 0.4686, 0.6365, 0.6384], ["Mg", 0.6805, 0.9845, 0.2433], ["Al", 0.9237, 0.9845, 0.4368], ["O", 0.3564, 0.974, 0.8735], ["O", 0.517, 0.6513, 0.4228], ["Mg", 0.5895, 0.7575, 0.8299], ["O", 0.9595, 0.1388, 0.397], ["N", 0.8247, 0.9829, 0.4979], ["Mg", 0.6492, 0.6151, 0.6432], ["N", 0.0877, 0.3293, 0.5416], ["O", 0.7537, 0.2747, 0.3664], ["O", 0.3147, 0.6092, 0.2972], ["Mg", 0.6217, 0.8943, 0.6168], ["Mg", 0.9059, 0.2872, 0.4111], ["Al", 0.8208, 0.8433, 0.539], ["Mg", 0.8183, 0.4325, 0.6464], ["O", 0.1206, 0.3609, 0.6685], ["O", 0.9736, 0.2198, 0.8635], ["Al", 0.6858, 0.0271, 0.5042], ["O", 0.0733, 0.1428, 0.7789], ["N", 0.4463, 0.4508, 0.5442], ["O", 0.9653, 0.5036, 0.5033], ["O", 0.2315, 0.0118, 0.7849], ["Al", 0.1446, 0.697, 0.6618], ["O", 0.9849, 0.7492, 0.246], ["O", 0.2621, 0.2498, 0.8643], ["O", 0.3042, 0.1076, 0.2777], ["Al", 0.265, 0.0668, 0.6435], ["O", 0.6297, 0.6685, 0.293], ["Mg", 0.862, 0.8186, 0.2702], ["O", 0.4104, 0.1592, 0.6896], ["Al", 0.274, 0.4256, 0.5145], ["O", 0.5413, 0.7537, 0.7519], ["N", 0.9026, 0.7254, 0.531], ["O", 0.0922, 0.4513, 0.3815], ["Al", 0.1418, 0.4611, 0.3088], ["Mg", 0.6407, 0.7643, 0.3676], ["Mg", 0.1728, 0.6457, 0.5336], ["Mg", 0.4099, 0.161, 0.3567], ["Al", 0.5757, 0.3457, 0.7042], ["Al", 0.9946, 0.8023, 0.5968], ["O", 0.8114, 0.9227, 0.2188], ["N", 0.721, 0.5021, 0.4384], ["O", 0.5469, 0.9653, 0.6751], ["Al", 0.5059, 0.9799, 0.8499], ["O", 0.359, 0.4544, 0.7428], ["O", 0.0138, 0.7254, 0.4279], ["Mg", 0.2573, 0.0715, 0.8693], ["Mg", 0.3781, 0.0117, 0.5314], ["Mg", 0.0503, 0.2772, 0.7373], ["O", 0.1416, 0.5868, 0.6091], ["O", 0.8117, 0.0119, 0.6516], ["Mg", 0.0825, 0.4278, 0.8526], ["Mg", 0.7467, 0.1122, 0.6932], ["Al", 0.4303, 0.7258, 0.4557], ["O", 0.4421, 0.0037, 0.357], ["Al", 0.5332, 0.5868, 0.7494], ["Al", 0.8191, 0.1017, 0.8266], ["O", 0.8142, 0.1074, 0.3022], ["Mg", 0.2696, 0.1541, 0.4495], ["O", 0.6098, 0.4122, 0.6348], ["O", 0.35, 0.9106, 0.2452], ["O", 0.9676, 0.4839, 0.897], ["O", 0.5489, 0.3495, 0.3443], ["Mg", 0.6281, 0.2679, 0.4739], ["Al", 0.5119, 0.3406, 0.5739], ["O", 0.6526, 0.762, 0.568], ["O", 0.0197, 0.0048, 0.3021], ["Al", 0.8661, 0.6904, 0.7141], ["Al", 0.069, 0.3967, 0.6098], ["Al", 0.0655, 0.8376, 0.4843], ["Al", 0.9664, 0.1252, 0.3251], ["Al", 0.9011, 0.8437, 0.834], ["Al", 0.4234, 0.9582, 0.4248], ["N", 0.4325, 0.1118, 0.4565], ["N", 0.3464, 0.6265, 0.5168], ["O", 0.2941, 0.3531, 0.4543], ["O", 0.2829, 0.5267, 0.8676], ["Al", 0.9291, 0.9525, 0.6521], ["Al", 0.0877, 0.0034, 0.7509], ["Al", 0.0829, 0.1494, 0.8491], ["O", 0.5622, 0.2962, 0.7767], ["O", 0.8348, 0.1686, 0.761], ["N", 0.6686, 0.5504, 0.7235], ["Mg", 0.1217, 0.6474, 0.3964], ["O", 0.2829, 0.7171, 0.7044], ["N", 0.9728, 0.5968, 0.6977], ["O", 0.8854, 0.3369, 0.5988], ["Mg", 0.1854, 0.3185, 0.3898], ["O", 0.5624, 0.357, 0.2294], ["Al", 0.8519, 0.6728, 0.3971], ["Mg", 0.2437, 0.853, 0.8103], ["O", 0.0826, 0.4404, 0.7758], ["Mg", 0.3484, 0.8115, 0.3233], ["O", 0.0497, 0.9796, 0.8699], ["O", 0.1091, 0.0459, 0.6798], ["Mg", 0.5371, 0.1177, 0.6319], ["O", 0.1641, 0.8586, 0.6311], ["O", 0.4435, 0.9389, 0.7802], ["N", 0.1331, 0.2893, 0.3064], ["O", 0.6758, 0.3873, 0.5369], ["Mg", 0.3488, 0.4198, 0.8214], ["Al", 0.9364, 0.5913, 0.8533], ["O", 0.9843, 0.9642, 0.583], ["O", 0.694, 0.2663, 0.6919], ["O", 0.093, 0.6707, 0.8171], ["O", 0.5188, 0.7922, 0.2173], ["O", 0.1441, 0.7385, 0.3248], ["N", 0.8605, 0.7601, 0.6482], ["Mg", 0.6803, 0.5007, 0.8046], ["Al", 0.7128, 0.413, 0.3729], ["O", 0.2481, 0.1769, 0.3732], ["Mg", 0.6256, 0.4893, 0.289], ["N", 0.8266, 0.5737, 0.3334], ["O", 0.2059, 0.8331, 0.5163], ["Mg", 0.7277, 0.2681, 0.7802], ["O", 0.7854, 0.2171, 0.4829], ["N", 0.934, 0.8326, 0.7632], ["O", 0.5501, 0.9214, 0.4571], ["Mg", 0.4712, 0.1428, 0.2384], ["Mg", 0.8206, 0.2899, 0.2834], ["O", 0.5499, 0.5667, 0.8206], ["Mg", 0.0331, 0.1165, 0.5306], ["Al", 0.456, 0.8397, 0.7253], ["O", 0.8378, 0.6708, 0.8619], ["Al", 0.9177, 0.336, 0.5295], ["Mg", 0.5163, 0.4912, 0.4581], ["O", 0.5591, 0.8565, 0.3195], ["H", 0.9026, 0.0003, 0.2095], ["H", 0.3635, 0.8522, 0.2201], ["H", 0.5432, 0.7554, 0.1869], ["H", 0.5971, 0.3951, 0.1947], ["H", 0.7792, 0.9283, 0.8856], ["H", 0.3971, 0.7435, 0.8818], ["H", 0.8885, 0.4, 0.9114], ["H", 0.306, 0.5088, 0.9026]]}, "definitions": "The barrier for holes is the channel's valence edge less the insulator's, and that for electrons is the insulator's conduction edge less the channel's. By our own rule, the glass's valence edge passes over one filled level for every 20 anions, which in oxides usually puts it 0.2 to 0.7 eV under the highest, and with nitrogen can put it further. Its conduction edge passes over up to as many empty levels that are spread over fewer than ten atoms.", "run_times": ["r²SCAN and HSE06 on the channel in our DFT code, 2 runs (3 to 12 atoms): 22 to 28 s each on 16 vCPUs (AMD EPYC, Intel Xeon).", "melt, quench and vibrations of the glass with PET-MAD, 6 runs (128 atoms): 2,380 to 2,779 s each on 4 vCPUs (AMD EPYC).", "r²SCAN relaxation of the glass in our DFT code, 6 runs (128 atoms): 133 to 356 s each on 16 vCPUs (AMD EPYC).", "levels of the glass in our DFT code, once with HSE06 and twice with dielectric-dependent PBE0, 6 runs (128 atoms): 205 to 365 s each on 16 vCPUs (AMD EPYC, Intel Xeon).", "melt and quench of the film with PET-MAD, 16 runs (157 atoms): 1,321 to 4,149 s each on 4 vCPUs (AMD EPYC, Intel Xeon).", "relaxation of the sheet on the film with PET-MAD and D3, 16 runs (193 atoms): 454 to 934 s each on 4 vCPUs (AMD EPYC, Intel Xeon).", "r²SCAN+rVV10 relaxation of the stack in our DFT code, 16 runs (193 atoms): 60 to 250 s each on 16 vCPUs (AMD EPYC, Intel Xeon)."]}